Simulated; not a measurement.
{"formula": "LaGdO2", "space_group": "R-3m", "property": "optical response and colour of a metal", "method": {"name": "r²SCAN", "program": "dft", "known_error": "In our tests on 21 metals, its reflectance near 633 nm missed the measured one by 4 percentage points in the median, but by 19 to 28 in copper, TiN and AuAl₂, and in an earlier test by 38 in VN."}, "notes": ["The spectrum is that of independent particles, without local fields or spin–orbit coupling. The free electrons' damping isn't calculated, but taken as 0.1 eV. The transitions between bands are smeared by 0.1 eV, and their lifetimes, which would smooth peaks and dips, are left out.", "A reflectance is a flat surface's at normal incidence, and the colour is that of its mirror reflection in daylight. They and ε are means over polarisations. The film is free-standing and has that mean ε, and the sunlight is AM1.5G. The sphere is far smaller than the wavelength, and a value for a range is a mean over photon energy.", "The lowest plasmon is taken as the first energy at which ε₁ rises through zero with an ε₂ under 2, or under 5 if that zero is sharp. The strongest peak of energy loss can lie far higher. Over 8 eV ε₁ often grazes zero, so the plasmon can be many eV wide, and another zero could have counted. Its energy hasn't been tested against measurement.", "The remaining notes are on the crystal's structure and ground state.", "Without a U, r²SCAN can turn an insulating oxide or halide with moments into a metal.", "r²SCAN can choose the wrong magnetic order in a metal."], "structure": {"cell": {"a": 3.508, "c": 17.949}, "sites": [["La", "3a", 0, 0, 0], ["Gd", "3b", 0, 0, 0.5], ["O", "6c", 0, 0, 0.2347]], "relaxed_in": "r²SCAN", "starting_structure": "a calculated one from the Alexandria database"}, "values": {"unscreened_plasma_energy_of_free_electrons_eV": 3.41, "polarisation_of_plasmon_and_onset": "across c", "lowest_plasmon_eV": 14.1, "interband_onset_eV": null, "reflectance_percent": {"450 nm": 39, "550 nm": 69, "633 nm": 71, "650 nm": 71}, "permittivity_at_633_nm": {"ε1": -9.3, "ε2": 6.9}, "interband_ε2": {"0.5 eV": 48, "0.75 eV": 59, "1 eV": 34, "1.25 eV": 28, "1.5 eV": 15, "2 eV": 6.3, "3 eV": 2.9, "5 eV": 1.1}, "plasmonic_quality_−ε1/ε2_at_633_nm": 1.3, "colour_CIELAB": {"L*": 86, "a*": -9, "b*": 25, "C*": 26}, "sunlight_absorbed_by_an_opaque_piece_percent": 34, "daylight_through_a_10_nm_film_percent": 57, "width_of_hyperbolic_range_eV": null, "absorption_of_a_small_sphere_in_water_um2_per_um3": {"400 to 700 nm": 52, "700 to 1350 nm": 4.6}, "mean_interband_ε2_from_800_to_2500_nm": 37}, "ground_state": {"method": "r²SCAN", "program": "dft", "energy_above_hull_meV_per_atom": 32, "magnetic_order": "antiferromagnetic"}, "notes_on_the_results": {"notes": ["The free electrons' plasma energy is 3.41 eV (3.8 across c and 2.3 along c). The plasmon is given for light polarised across c, where the crystal conducts best. That polarisation's ε₁ first rises through zero at 3.96 eV, but with an ε₂ of 2.3 that is too damped to count as a plasmon. With such a loss a zero counts only if its width is under a fifth of its energy, and this one's width is 2.40 eV. The lowest zero that is sharp, or has little loss, is the plasmon at 14.10 eV. By axis, the lowest plasmons are: none under 8 eV (a zero at 3.96 eV is too damped) across c and 2.94 eV (a zero at 0.40 eV is too damped) along c.", "Up to 8 eV, the mean ε₂ of the transitions between bands has local peaks of 59 at 0.7 eV and 3.2 at 3.3 eV. For light polarised across c, the ε₂ of the transitions between bands is already over 1 at 0.3 eV, the lowest energy that is looked at, so no onset is given. A clear window, in which it stays under 1 just above the plasmon, is looked for only where the plasmon lies under 5 eV.", "Between 0.5 and 5 eV, a small sphere of it in water absorbs with its most prominent peak at 2.55 eV, where its cross-section for each volume is 118 μm² per μm³ and ε is −3.0 + 2.1i for the polarisation that absorbs most. The sphere's plasmon needs ε₁ near −3.5 and a small ε₂.", "From 2.95 eV to 3.97 eV, ε₁ is negative for one polarisation and positive for another, and that is the widest of several such stretches. But to count as hyperbolic it has to be larger in size than ε₂ in both, and no such range is 0.05 eV wide. Within that stretch it comes nearest at 3.04 eV, where ε is −0.76 + 3.7i across c and 0.66 + 1.5i along c.", "These are the figures of the magnetic order that is given, and can change much with that order. The plasma energy and colour can be far off if the moments are false. r²SCAN misplaces the f levels of La and Gd, so the transitions from or to them are unreliable.", "The order of its spins splits polarisations that the structure makes alike, so its contrast between polarisations and any hyperbolic range may owe something to that order, and aren't given as values."]}, "run_times": {"this_property": ["r²SCAN single point with independent-particle optics (8 atoms, 2,000 k-points, 87 empty bands, spin-polarised): 2.0 h on 16 vCPUs (AMD EPYC)."]}}